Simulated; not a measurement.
{"formula": "CaCo5P3", "space_group": "Cmcm", "property": "magnetic ground state among collinear orders", "method": {"name": "r²SCAN", "program": "dft", "known_error": "On metals of V to Ni other than oxides and halides in our tests, it told rightly whether a magnet has a net moment or is an antiferromagnet in 82 of 96, made strong magnets' net moments 14% too large on average, and gave moments to 13 of 22 that have no magnetic order. Its competing phases and elements may have used any of our builds. Put on one zero, their energies agreed within 0.13 meV per atom in nine of ten, but about one magnetic run in fifty ended in another state."}, "notes": ["The moments are spins alone, and a site's is that within a sphere whose radius is about 0.4 of its atom's shortest bond.", "A label such as Co1 counts that element's sites, in the structure's order.", "r²SCAN puts the magnetic metals Cr, Fe and Co too low in energy beside many of their compounds, so one that has been made can seem unstable, most of all where that element is among its competing phases.", "Plain r²SCAN's moments in the antiferromagnetic metals that we tested were about right where the measured ones are large, but 1 to 2 μB too high where those are about 2 μB or less. Plain r²SCAN also gives moments, small or large, to many metals that have no magnetic order."], "caution": "Some of these results are doubtful; see the notes after them.", "structure": {"cell": {"a": 3.543, "b": 11.465, "c": 11.234}, "sites": [["Ca", "4c", 0, 0.1599, 0.25], ["Co", "4a", 0, 0, 0], ["Co", "8f", 0, 0.1976, 0.5672], ["Co", "8f", 0, 0.4479, 0.1472], ["P", "4c", 0, 0.8781, 0.25], ["P", "8f", 0, 0.3811, 0.5393]], "relaxed_in": "r²SCAN", "starting_structure": "a calculated one from the Alexandria database"}, "values": {"magnetic_order": "antiferromagnetic", "kind_of_order_is_decided_in_this_method": true, "net_moment_μB_per_formula_unit": 0.0, "site_moments_μB": {"Co1": [0.1, -0.1], "Co2": [0.14, -0.14], "Co3": [1.14, -1.14]}, "list_of_orders": [{"order": "the ground state's order (spins opposed in none of the Co3–Co3 pairs at 2.30 Å, all at 3.51 Å and all at 3.55 Å)", "energy_meV_per_magnetic_atom": -5.3}, {"order": "parallel spins", "energy_meV_per_magnetic_atom": 0}, {"order": "spins opposed in none of the Co3–Co3 pairs at 2.30 Å, none at 3.51 Å and all at 3.55 Å", "energy_meV_per_magnetic_atom": 12.4}, {"order": "spins opposed in all of the Co3–Co3 pairs at 2.30 Å, none of the Co2–Co2 pairs at 2.62 Å, none of the Co3–Co3 pairs at 3.51 Å and none at 3.55 Å (0.3 μB on Co)", "energy_meV_per_magnetic_atom": 113}]}, "ground_state": {"method": "r²SCAN", "program": "dft", "energy_above_hull_meV_per_atom": 31}, "notes_on_the_results": {"notes": ["By their coarse meshes of k-points, the list's energies can be several meV off.", "Spins are parallel out to 2.31 Å, and opposed in all of the Co3–Co3 pairs at 3.52 Å and in all at 3.54 Å.", "This is the lowest state found from 32 collinear starts. The list's distances and energies, per magnetic atom, are from rougher runs with fewer k-points, on the structure relaxed from parallel spins. With the two compared states relaxed and with the full k-points, this state lies 6.3 meV per magnetic atom below parallel spins. The list leaves out further states, from +14.2 up. The atoms that count as magnetic here are 2/5 of the Co."]}}